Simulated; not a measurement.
{"formula": "FeNi5", "space_group": "Cmmm", "property": "magnetocrystalline anisotropy and orbital moments", "method": {"name": "r²SCAN with spin–orbit coupling, in the projected form, by second variation, summed by tetrahedra", "program": "dft", "known_error": "On 20 ferromagnetic metals in our tests, given their measured structures and orders, it had the measured easy direction for 16 and the anisotropy constant within a factor of two for 10, but another order can reverse its sign. r²SCAN has no unique form for spins that can tilt. On 60 random magnets with small cells, in the DFT code but with smearing, older PAW data and coarser k-meshes, the spin–orbit part in its multicollinear form, which we trust less, differed from the projected form's by a median of 21%, and had the other sign for 6. In the projected form, second variation came within 10% of self-consistent runs for 56 of the 58 of those that had both."}, "notes": ["The anisotropy field is 2K/M, the magnetic hardness is √(K/μ₀M²), and the bound on the energy product is for a coercivity as large as that field.", "The anisotropy is for 0 K, and includes the dipolar energy. We haven't tested the orbital moments against measurements.", "An element's sites are numbered as they come in the structure.", "The remaining notes are on the crystal's structure and ground state.", "r²SCAN puts the magnetic metals Cr, Fe and Co too low in energy beside many of their compounds, so one that has been made can seem unstable, most of all where that element is among its competing phases.", "r²SCAN can give a metal moments that are too large, or that the real one lacks, and can choose the wrong order."], "values": {"anisotropy_constant_MJ_per_m3": 0.16, "anisotropy_energy_meV_per_magnetic_atom": 0.011, "easy_axis": "c", "hard_axis": "b", "direction_is_clear_of_the_k_point_error": true, "anisotropy_field_T": 0.33, "magnetic_hardness_parameter": 0.37, "bound_on_the_energy_product_kJ_per_m3": 232, "spin_magnetisation_T": 1.21, "orbital_moments_μB": {"spins along c": {"Fe": 0.051, "Ni1": 0.04, "Ni2": 0.046, "Ni3": 0.044}, "spins along a": {"Fe": 0.052, "Ni1": 0.044, "Ni2": 0.049, "Ni3": 0.044}}}, "structure": {"cell": {"a": 3.505, "b": 10.454, "c": 3.514}, "sites": [["Fe", "2a", 0, 0, 0], ["Ni", "2c", 0.5, 0, 0.5], ["Ni", "4i", 0, 0.335, 0], ["Ni", "4j", 0, 0.1676, 0.5]], "relaxed_in": "r²SCAN", "starting_structure": "a calculated one from the Alexandria database"}, "ground_state": {"method": "r²SCAN", "program": "dft", "energy_above_hull_meV_per_atom": 3, "magnetic_order": "ferromagnetic"}, "notes_on_the_results": {"notes": ["Spin–orbit coupling is added to the collinear state by second variation. In r²SCAN the spin moments within atomic spheres are Fe 3.15, Ni1 0.82, Ni2 0.79, Ni3 0.79 μB. The magnetic atoms are taken to be those of Fe, Ni1, Ni2 and Ni3.", "The easiest direction is c. Spins along a cost 0.0107 meV per magnetic atom more, and along b, the hardest, 0.0249. The barrier between the first two is K = 0.160 MJ/m³, to within about 0.025 from the k-points and how they are summed.", "In meV per magnetic atom, the energy along a less that along c is made of +0.0079 from spin–orbit coupling in second variation with smearing, +0.0030 from removing the smearing and −0.0002 from the dipolar fields between the atoms (without a sample's shape). Half the change in each element's spin–orbit energy is Fe −0.0008, Ni +0.0087. That splits what two elements cause together equally between them, and would add up to the first part if second order were exact.", "Orbital moments are means over a site's atoms, projected on orthogonalised (Löwdin) atomic orbitals, in second variation, and positive where parallel to the atom's spin.", "The dipolar part is summed over the spin density of the run without spin–orbit coupling. It leaves out each atom's field on itself, taking an atom to be all the points that lie nearest to it.", "In its projected form, r²SCAN sees the spin density only along the direction that is being tested, so a tilt of the spins away from that direction has no exchange field.", "The finest k-mesh has 4,608 points. The directions' energies are summed on it by tetrahedra, which have no smearing but converge more slowly with the k-mesh. The density, the spin and orbital moments and the elements' shares have a Gaussian smearing of 0.1 eV. The PAW data and the cutoff, of 561 eV, are the defaults of the DFT code."]}, "run_times": {"this_property": ["r²SCAN single point (6 atoms, 576 k-points, spin-polarised): 21 s on 4 vCPUs (Intel Xeon).", "NumPy and SciPy, dipolar sum over the spin density: 3 s on 4 vCPUs (Intel Xeon).", "r²SCAN single point with force-theorem magnetic anisotropy, continued from the converged state (6 atoms, 576 k-points, 4,608-point k-mesh for the non-self-consistent bands, spin-polarised): 3.5 min on 4 vCPUs (Intel Xeon).", "Together these used 16 vCPU-minutes."]}}